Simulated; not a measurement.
{"formula": "CaLaCuS3", "space_group": "Pnma", "property": "band gap under pressure", "method": {"name": "r²SCAN, from cells of slightly less and more volume with the shape and atoms relaxed, at 0 K", "program": "dft", "known_error": "In our tests of r²SCAN on nine mostly stiff crystals without moments, the gap's dE/d ln V was on average 1.0 eV from the measured one and its dE/dP 7 meV per GPa, though a soft crystal's error per GPa can be many times that."}, "notes": ["The remaining notes are on the crystal's structure and ground state.", "r²SCAN puts Cu's and Ag's filled d levels too high, so such a compound's gap is typically 0.6 to 1.1 eV too narrow, and can close."], "values": {"gap_slope_with_pressure_meV_per_GPa": -21.4, "gap_slope_with_log_volume_eV": 1.49, "least_direct_gap_slope_with_log_volume_eV": 1.43, "hydrostatic_bulk_modulus_GPa": 69.6}, "structure": {"cell": {"a": 11.117, "b": 4.007, "c": 11.462}, "sites": [["Ca", "4c", 0.1759, 0.25, 0.0106], ["La", "4c", 0.0128, 0.25, 0.6831], ["Cu", "4c", 0.2543, 0.25, 0.287], ["S", "4c", 0.1202, 0.25, 0.4421], ["S", "4c", 0.2807, 0.25, 0.6883], ["S", "4c", 0.4446, 0.25, 0.3673]], "relaxed_in": "r²SCAN", "starting_structure": "a calculated one from the Open Quantum Materials Database"}, "ground_state": {"method": "r²SCAN", "program": "dft", "energy_above_hull_meV_per_atom": 25, "band_gap_eV": 1.33, "magnetic_order": "none"}, "notes_on_the_results": {"notes": ["With 2% less and more volume (steps of 0.02 in ln V), and the shape and atoms relaxed, the pressure changes by +1.45 and −1.33 GPa, which is a bulk modulus of 69.6 GPa. Each 1% of volume changes a by 0.33%, b by 0.36% and c by 0.31%.", "The r²SCAN gap changes by −30 meV when squeezed and by +29 meV when stretched, so dE/d ln V is 1.49 eV and dE/dP is −21.4 meV per GPa.", "The least direct gap changes by −29 meV when squeezed and by +28 meV when stretched, so its dE/d ln V is 1.43 eV and its dE/dP is −20.6 meV per GPa."]}, "run_times": {"this_property": ["r²SCAN relaxation in a fixed cell, 6 runs (24 atoms, 84 k-points): from 14 s (1 step) to 38 s (4 steps) on 16 vCPUs (AMD EPYC), summing to 2.9 min.", "r²SCAN single point with band energies, 3 runs (24 atoms, 20 k-points, bands at 25 k-points): 10 to 14 s each on 16 vCPUs (AMD EPYC), summing to 35 s.", "Together these used 56 vCPU-minutes."]}}